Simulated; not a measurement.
{"formula": "Mg3Pt2In", "space_group": "Cmmm", "property": "relaxed structure and formation energy", "method": {"name": "r²SCAN", "program": "our DFT code", "known_error": "On alloys and other crystals with few anions or none in our tests, it missed measured formation enthalpies by 0.05 eV per atom and volumes by 1.5% on average. Its competing phases and elements may have used any of our builds. Put on one zero, their energies agreed within 0.13 meV per atom in nine of ten, but about one magnetic run in fifty ended in another state."}, "notes": ["A learned potential took the relaxation's first steps, and DFT finished it. No distortion of lower symmetry was looked for, except any that an order of spins or orbitals brings, so the crystal may be unstable against one.", "The values with spin–orbit coupling rest on a further run, with no atom moved. All the others leave it out. In our tests on six compounds, our DFT code and VASP differed by 0.01 eV per atom on average in the coupling's effect on the formation energy.", "The hull is built from a list of measured and predicted phases of these elements, in the same method. Most of those were relaxed by a learned potential and then loosely by DFT, which in a few left the potential's cell as it was.", "In our tests the cohesive energies of 22 transition metals missed by 0.4 eV per atom on average, and a compound carries its elements' errors in proportion.", "The states at the Fermi level are averaged over about 0.1 eV.", "A label such as Mg1 counts that element's sites, in the structure's order.", "The formation energy is relative to hcp Mg, fcc Pt and tetragonal In."], "structure": {"cell": {"a": 4.264, "b": 12.877, "c": 3.783}, "sites": [["Mg", "2a", 0, 0, 0], ["Mg", "4j", 0, 0.1786, 0.5], ["Pt", "4i", 0, 0.3374, 0], ["In", "2c", 0.5, 0, 0.5]], "relaxed_in": "r²SCAN", "before_relaxation": {"source": "a calculated one from the Alexandria database", "space_group": "Cmmm", "cell": {"a": 4.295, "b": 12.991, "c": 3.817}, "sites": [["Mg", "2a", 0, 0, 0], ["Mg", "4j", 0, 0.1787, 0.5], ["Pt", "4i", 0, 0.3374, 0], ["In", "2c", 0.5, 0, 0.5]]}}, "values": {"formation_energy_eV_per_atom": -0.614, "energy_above_hull_meV_per_atom": 117, "cohesive_energy_eV_per_atom": 3.76, "band_gap_eV": 0.0, "states_at_fermi_level_per_eV_per_atom": 0.3, "unenhanced_sommerfeld_coefficient_mJ_per_K2_per_mol_of_atoms": 0.71, "density_g_per_cm3": 9.24, "volume_Å3_per_atom": 17.31, "magnetic_order": "none", "formation_energy_with_spin_orbit_eV_per_atom": -0.587, "band_gap_with_spin_orbit_eV": 0.0, "states_at_fermi_level_with_spin_orbit_per_eV_per_atom": 0.31, "dimensions_of_bonding": 3, "is_polar": false, "nearest_neighbours_Å": {"Mg–Pt": 2.79, "Pt–In": 2.82, "Mg–In": 2.85}, "neighbours": {"Mg1": "4 In at 2.85 Å, 4 Mg at 2.98 Å and 4 Pt at 2.99 Å [cuboctahedron]", "Mg2": "6 Pt (2 at 2.79 and 4 at 2.86 Å), 4 Mg (2 at 2.82 and 2 at 2.98 Å) and 2 In at 3.14 Å [cuboctahedron]", "Pt": "8 Mg (2 at 2.79, 4 at 2.86 and 2 at 2.99 Å), 2 In at 2.82 Å and 2 Pt at 3.10 Å [cuboctahedron]", "In": "4 Pt at 2.82 Å and 8 Mg (4 at 2.85 and 4 at 3.14 Å) [cuboctahedron]"}, "shortest_distances_of_other_pairs_Å": {"In–In": 3.78}, "lowest_mixture_of_other_formulas": [{"formula": "Mg7Pt4In5", "space_group": "P-6m2", "share_of_atoms": 0.533, "formation_energy_eV_per_atom": -0.631, "structure_is_from": "our own calculations"}, {"formula": "Mg3Pt2", "space_group": "C2/c", "share_of_atoms": 0.333, "formation_energy_eV_per_atom": -0.82, "structure_is_from": "our own calculations"}, {"formula": "MgPt", "space_group": "P4/mmm", "share_of_atoms": 0.133, "formation_energy_eV_per_atom": -0.912, "structure_is_by_analogy": true}], "energy_above_that_mixture_meV_per_atom": 117}, "notes_on_the_results": {"notes": ["Another structure of this formula, one built by analogy with a form of Mg₃Pt₂Al, in space group Fd-3m, lies 81 meV per atom below the crystal. That structure has a formation energy of −0.695 eV per atom and 18.9 Å³ per atom, and is listed with 24 atoms in its primitive cell. On its own mesh of k-points, that structure's gap is zero in r²SCAN.", "No lower state came from starting with parallel spins."]}, "run_times": {"relaxation_and_ground_state": ["The learned potential PET-MAD, first guess at the structure, which DFT may not use (6 atoms): 8 s on 4 vCPUs (AMD EPYC).", "Our DFT code, r²SCAN single point, 5 runs (6 atoms): from 12 s (120 k-points, spin-polarised) to 32 s (864 k-points) on 4 vCPUs (Intel Xeon), summing to 1.7 min.", "Our DFT code, r²SCAN relaxation (6 atoms, 378 k-points, 7 steps): 24 s on 4 vCPUs (Intel Xeon).", "Our DFT code, r²SCAN relaxation (6 atoms, 864 k-points, 5 steps): 13 s on 16 vCPUs (Intel Xeon).", "Our DFT code, r²SCAN single point with band energies (6 atoms, 432 k-points, bands at 351 k-points): 13 s on 16 vCPUs (Intel Xeon).", "Our DFT code, r²SCAN single point with density of states (6 atoms, 192 k-points, 1,536-point k-mesh for the density of states): 32 s on 4 vCPUs (Intel Xeon).", "Our DFT code, r²SCAN+SOC single point with density of states (6 atoms, 192 k-points, 1,536-point k-mesh for the density of states): 17 s on 16 vCPUs (Intel Xeon).", "Together these used 23 vCPU-minutes."]}}